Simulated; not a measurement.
{"formula": "Ge2SeS", "space_group": "Pmc2_1", "property": "point defect", "of": {"defect": "Nd on Ge's site", "site": ["Ge", "2a", 0, 0.1086, 0]}, "method": {"name": "r²SCAN+rVV10 supercell at one k-point, searched from several starting structures in PBEsol, corrected for its size, and set against HSE06's band edges, with the 4f electrons of Nd held in the core, as many as Nd³⁺ has", "program": "VASP 6.6.1, with our DFT code for the band edges and the permittivity, and pydefect 0.10.1 for the correction", "known_error": "This sort of defect wasn't checked systematically, but donors' levels deeper than 0.1 eV were 0.4 eV from measured ones on average, and anion vacancies' 0.6 eV; any level at which the 4f shell of Nd gains or loses an electron is missing, and so is any charge that needs one; formation energies were 0.5 eV off for Schottky and Frenkel pairs, nearly all in halides, and a like calculation of neutral oxygen vacancies was 0.8 eV off."}, "notes": ["The 4f electrons of Nd are held in the core, so any band edge, level or trapping that they would bring is left out.", "This Nd has its usual valence at a charge of +1, so at −1 the last electrons may be trapped on the host's atoms beside it. Only the nearest neighbours are listed, so longer bonds may be left out.", "The remaining notes are on the crystal's structure and ground state.", "The gap in r²SCAN+rVV10 is typically 20 to 30% too narrow, by our tests."], "caution": "Some of these results are doubtful; see the notes after them.", "values": {"host_band_gap_eV": 1.55, "stable_charges": [1, -1], "transition_levels": [{"charges": "+1/-1", "above_valence_band_eV": 1.1, "below_conduction_band_eV": 0.46}], "formation_energy_with_fermi_level_at_valence_band_top_eV": {"+1": 0.37, "-1": 2.56}, "formation_energy_with_fermi_level_in_mid_gap_eV": 1.15, "growth_for_these_energies": {"favours_the_defect": "most", "chemical_potentials_from_elements_at_0_K_eV": {"Nd": -5.31, "Ge": 0.0}, "in_equilibrium_with": ["the phases into which the crystal would decompose, in its place", "elemental Ge", "solid GeSe from Alexandria", "solid Nd₄Ge₃S₁₂ from the Materials Project"]}}, "structure": {"cell": {"a": 3.703, "b": 4.499, "c": 10.748}, "sites": [["Ge", "2a", 0, 0.1086, 0], ["Ge", "2b", 0.5, 0.3558, 0.2485], ["Se", "2a", 0, 0.2617, 0.7685], ["S", "2b", 0.5, 0.2392, 0.4682]], "relaxed_in": "r²SCAN+rVV10", "starting_structure": "a calculated one from the Materials Project"}, "ground_state": {"method": "r²SCAN+rVV10", "program": "our DFT code", "energy_above_hull_meV_per_atom": 31, "magnetic_order": "none"}, "notes_on_the_results": {"notes": ["Charges from +1 to −1 were calculated, in a supercell of 48 atoms whose images lie 9.7 Å apart. There, at one mean-value k-point, away from Γ, VASP relaxed ten defect structures with PBEsol, and then, with r²SCAN+rVV10, the best at each charge that the defect held. A relaxation stops, often at its first step in the second functional, once it is predicted to gain under 4 meV more in the first or 8 meV in the second, and that gain is counted. One that runs out of steps may have up to 50 meV left. The size correction (after Kumagai and Oba) uses a static permittivity of 17 to 22 by axis. Of two sites it is on the one that is lowest at a charge of +1, by 0.03 eV in PBEsol. Its other charges were started only there, and on another site its levels may differ.", "Aligned by the mean electrostatic potential, HSE06's valence-band top lies 0.11 eV below r²SCAN+rVV10's, and its conduction-band bottom 0.21 eV above r²SCAN+rVV10's, whose gap is 1.24 eV with the supercell's settings. Unless it is said below, a deep level stays put while those edges move, so its depth changes by that edge's shift.", "The level (+1/−1) takes more than one electron at once (negative U), and there the charge 0 lies 0.45 eV higher by a hydrogen-like estimate.", "At a charge of +1, it has 4 S at 2.87 to 3.09 Å, 3 Se at 2.94 to 3.42 Å and 2 Ge at 3.13 Å, where Ge had 2 S at 2.45 Å and 2 Se at 2.58 to 3.33 Å, and lies 0.7 Å off the site. At a charge of −1, it has 4 S at 2.91 to 3.16 Å, 3 Se at 3.02 to 3.16 Å and 2 Ge at 3.11 to 3.17 Å, where Ge had 2 S at 2.45 Å and 2 Se at 2.58 to 3.33 Å, and lies 0.8 Å off the site, and one Ge atom has moved 1.0 Å off its site.", "These energies put the crystal 31 meV per atom above its competing phases of other formulas, so it is taken as level with them, which narrows the chemical potentials' range or fixes them."]}, "run_times": {"this_property": ["Our DFT code, r²SCAN single point, 2 runs (8 atoms): 10 s (60 k-points) and 10 s (210 k-points) on 4 vCPUs (Intel Xeon 6975P-C).", "Our DFT code, r²SCAN single point with band energies, 5 runs (8 atoms): from 6 s (60 k-points, bands at 10 k-points) to 17 s (60 k-points, bands at 84 k-points) on 4 vCPUs, summing to 50 s.", "Our DFT code, HSE06 single point with band energies (8 atoms, 96 k-points, bands at 4 k-points): 69 s on 16 vCPUs (AMD EPYC).", "Our DFT code, r²SCAN DFPT Γ-point phonons, permittivity and Born charges with their ground state (8 atoms, 120 k-points, 360-point k-mesh for the density and further k-points of its own for the field's response): 1.8 min on 16 vCPUs (AMD EPYC).", "pydefect, finite-size charge corrections, 9 runs: 2 to 4 s each on 4 vCPUs (AMD EPYC), summing to 21 s.", "Its runs, timed or not, include those on the perfect crystal, and any on an element, but not those behind its hull of competing phases."]}}